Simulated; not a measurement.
{"formula": "MnNi2Ga2", "space_group": "P-3m1", "property": "optical response and colour of a metal", "method": {"name": "r²SCAN", "program": "dft", "known_error": "In our tests on 21 metals, its reflectance near 633 nm missed the measured one by 4 percentage points in the median, but by 19 to 28 in copper, TiN and AuAl₂, and in an earlier test by 38 in VN."}, "notes": ["The spectrum is that of independent particles, without local fields or spin–orbit coupling. The free electrons' damping isn't calculated, but taken as 0.1 eV. The transitions between bands are smeared by 0.1 eV, and their lifetimes, which would smooth peaks and dips, are left out.", "A reflectance is a flat surface's at normal incidence, and the colour is that of its mirror reflection in daylight. They and ε are means over polarisations. The film is free-standing and has that mean ε, and the sunlight is AM1.5G. The sphere is far smaller than the wavelength, and a value for a range is a mean over photon energy. The dip is the lowest clear local minimum from 390 to 750 nm, and its place is only rough.", "These are the figures of the magnetic order that is given, and can change much with that order. The plasma energy and colour can be far off if the moments are false.", "The lowest plasmon is taken as the first energy at which ε₁ rises through zero with an ε₂ under 2, or under 5 if that zero is sharp. The strongest peak of energy loss can lie far higher. Over 8 eV ε₁ often grazes zero, so the plasmon can be many eV wide, and another zero could have counted. Its energy hasn't been tested against measurement.", "The remaining notes are on the crystal's structure and ground state.", "r²SCAN can give a metal moments that are too large, or that the real one lacks, and can choose the wrong order."], "values": {"unscreened_plasma_energy_of_free_electrons_eV": 5.73, "least_unscreened_plasma_energy_over_polarisations_eV": 5.54, "polarisation_of_plasmon_and_onset": "none, as they are those of the mean ε", "lowest_plasmon_eV": 15.01, "interband_onset_eV": null, "reflectance_percent": {"450 nm": 44, "550 nm": 44, "633 nm": 52, "650 nm": 52}, "permittivity_at_633_nm": {"ε1": -2.5, "ε2": 15}, "dip_in_reflectance": {"wavelength_nm": 500, "reflectance_percent": 40}, "interband_ε2": {"0.5 eV": 43, "0.75 eV": 30, "1 eV": 22, "1.25 eV": 15, "1.5 eV": 15, "2 eV": 14, "3 eV": 14, "5 eV": 8.2}, "plasmonic_quality_−ε1/ε2_at_633_nm": 0.16, "colour_CIELAB": {"L*": 74, "a*": 8, "b*": 3, "C*": 8}, "sunlight_absorbed_by_an_opaque_piece_percent": 41, "daylight_through_a_10_nm_film_percent": 36, "width_of_hyperbolic_range_eV": 0.0, "absorption_of_a_small_sphere_in_water_um2_per_um3": {"400 to 700 nm": 17, "700 to 1350 nm": 7.3}, "mean_interband_ε2_from_800_to_2500_nm": 23}, "structure": {"cell": {"a": 4.066, "c": 4.796}, "sites": [["Mn", "1a", 0, 0, 0], ["Ni", "2d", "1/3", "2/3", 0.1521], ["Ga", "2d", "1/3", "2/3", 0.6516]], "relaxed_in": "r²SCAN", "starting_structure": "a calculated one from the Alexandria database"}, "ground_state": {"method": "r²SCAN", "program": "dft", "energy_above_hull_meV_per_atom": 72, "magnetic_order": "ferromagnetic"}, "notes_on_the_results": {"notes": ["The free electrons' plasma energy is 5.73 eV (5.5 across c and 6.1 along c). The mean ε₁ first rises through zero at 2.28 eV, but with an ε₂ of 10 that is too damped to count as a plasmon. The lowest zero that is sharp, or has little loss, is the plasmon at 15.01 eV.", "Up to 8 eV, the mean ε₂ of the transitions between bands has a local peak of 15 at 3.2 eV. It is already over 1 at 0.3 eV, the lowest energy that is looked at, so no onset is given. A clear window, in which it stays under 1 just above the plasmon, is looked for only where the plasmon lies under 5 eV.", "At 633 nm, by axis, ε is −0.63 + 14i across c and −6.1 + 17i along c. Depending on the polarisation, it reflects 49% across c and 59% along c, a contrast of 10 points.", "Between 0.5 and 5 eV, a small sphere of it in water absorbs with its most prominent peak at 2.24 eV, where its cross-section for each volume is 20 μm² per μm³ and ε is 0.55 + 9.6i for the polarisation that absorbs most. By 5 eV that cross-section has risen further, to 65. The sphere's plasmon needs ε₁ near −3.5 and a small ε₂.", "From 3.17 eV to 3.72 eV, ε₁ is negative for one polarisation and positive for another, and that is the widest of several such stretches. But to count as hyperbolic it has to be larger in size than ε₂ in both, and no such range is 0.05 eV wide. Within that stretch it comes nearest at 3.56 eV, where ε is 1.6 + 13i across c and −2.6 + 13i along c."]}, "run_times": {"this_property": ["r²SCAN single point with independent-particle optics (5 atoms, 1,440 k-points, 80 bands, k·p interpolation between the k-points, spin-polarised): 3.0 min on 4 vCPUs (AMD EPYC)."]}}